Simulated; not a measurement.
{"formula": "BiInS3", "space_group": "P2_1/m", "property": "effective masses", "method": {"name": "r²SCAN+rVV10 without spin–orbit coupling or phonons, as the bare bands' conductivity masses, averaged over each edge's carriers at 300 K", "program": "The DFT code and BoltzTraP2 26.3.1", "known_error": "Without spin–orbit coupling, masses in compounds of Tl, Pb, Bi, Po or At can be far off, and in our tests on two lead chalcogenides were about four times the measured ones or more."}, "notes": ["A carrier's mass is the harmonic mean over directions.", "The distance to the next band is the least at one k-point, among the states within 0.1 eV of the edge.", "Spin–orbit coupling on its heavy atoms can change the masses markedly.", "Coordinates of k are in the reciprocal axes of the conventional cell.", "The remaining notes are on the crystal's structure and ground state.", "Without spin–orbit coupling, the gap in r²SCAN+rVV10 of a compound of Pb, Bi or Po can be far wider than the real one, as it is in PbTe and Bi₂Te₃.", "With spin–orbit coupling a gap in r²SCAN+rVV10 is usually too narrow, so it needn't be nearer the real one than the gap without."], "caution": "Some of these results are doubtful; see the notes after them.", "structure": {"cell": {"a": 6.536, "b": 3.887, "c": 9.791, "beta": 92.63}, "sites": [["Bi", "2e", 0.1094, 0.25, 0.3512], ["In", "2e", 0.7438, 0.25, 0.9946], ["S", "2e", 0.0715, 0.25, 0.8511], ["S", "2e", 0.4267, 0.25, 0.1474], ["S", "2e", 0.7481, 0.25, 0.48]], "relaxed_in": "r²SCAN+rVV10", "starting_structure": "a calculated one from the Materials Project"}, "values": {"electron_mass_mₑ": 0.35, "electron_masses_by_direction_mₑ": {"along b": 0.2, "at 6° from the normal to the bc plane": 0.49, "at 6° from c": 0.65}, "electron_density_of_states_mass_mₑ": 0.56, "effective_density_of_conduction_states_at_300_K_per_cm3": 1.1e+19, "conduction_bottom_at": "near k = (0, 0, 0.33)", "distance_to_the_next_conduction_band_eV": 0.16, "hole_mass_mₑ": 1.1, "hole_masses_by_direction_mₑ": {"along b": 0.74, "at 7° from c": 0.91, "at 7° from the normal to the bc plane": 2.7}, "hole_density_of_states_mass_mₑ": 4.2, "effective_density_of_valence_states_at_300_K_per_cm3": 2.2e+20, "valence_top_at": "near k = (0.13, 0.24, 0.44)", "distance_to_the_next_valence_band_eV": 0.08}, "ground_state": {"method": "r²SCAN+rVV10", "program": "dft", "energy_above_hull_meV_per_atom": 29, "magnetic_order": "none"}, "notes_on_the_results": {"notes": ["HSE06 puts the valence top near k = (0.5, 0.17, −0.5), so the holes' masses may differ from these.", "The remaining notes are on the crystal's structure and ground state.", "The crystal lies 29 meV per atom above another structure of this formula, one built by analogy with a form of InSbS₃, in space group Pnma."]}, "run_times": {"this_property": ["r²SCAN+rVV10 single point with band energies, 6 runs (10 atoms, 36 k-points): from 7 s (bands at 64 k-points) to 16 s (bands at 320 k-points) on 16 vCPUs (AMD EPYC), summing to 69 s.", "r²SCAN+rVV10 single point with band energies (10 atoms, 36 k-points, bands at 2 k-points): 10 s on 4 vCPUs (AMD EPYC).", "BoltzTraP2, band interpolation and Boltzmann transport (10 atoms, 5 bands, 688 irreducible k-points): 27 s on 4 vCPUs (Intel Xeon).", "Together these used 21 vCPU-minutes."]}}